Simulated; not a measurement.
{"formula": "RbVCl6", "space_group": "C2/m", "property": "spin–orbit splittings at the band edges", "method": {"name": "r²SCAN with spin–orbit coupling", "program": "dft", "known_error": "In our tests on 11 semiconductors with no atom heavier than tellurium, r²SCAN's split-off energies were typically 5% under the measured ones (in Carrier and Wei, arXiv:cond-mat/0403409), while its gaps are usually too narrow, and its spin splittings have had only one test against measurement (Sakano et al., arXiv:1205.3005)."}, "notes": ["The bands, and so the gap, were made self-consistent with spin–orbit coupling, with no atom moved.", "The crystal has an inversion, which with time reversal keeps every level twofold, so no band's spins are split.", "Coordinates of k are in the reciprocal axes of the conventional cell."], "caution": "The crystal's structure or ground state is in some doubt; see the notes after the results.", "structure": {"cell": {"a": 9.696, "b": 6.893, "c": 8.059, "beta": 124.59}, "sites": [["Rb", "2a", 0, 0, 0], ["V", "2d", 0, 0.5, 0.5], ["Cl", "4i", 0.2772, 0, 0.5144], ["Cl", "8j", 0.122, 0.266, 0.7425]], "relaxed_in": "r²SCAN+rVV10", "starting_structure": "a calculated one from the Alexandria database"}, "values": {"r²SCAN_gap_without_the_coupling_eV": 0.94, "r²SCAN_gap_with_the_coupling_eV": 0.93, "valence_top_at": "near k = (0.02, 0, 0.37)", "conduction_bottom_at": "zone-boundary point k = (1, 0, 0)", "valence_spin_splitting_meV": 0, "valence_spin_splitting_coefficient_α_eV_Å": 0, "conduction_spin_splitting_meV": 0, "conduction_spin_splitting_coefficient_α_eV_Å": 0}, "ground_state": {"method": "r²SCAN+rVV10", "program": "dft", "energy_above_hull_meV_per_atom": 51, "magnetic_order": "none"}, "notes_on_the_results": {"notes": ["Without the coupling, neither edge is a threefold level that lies clear of the other bands, so no split-off energy is given.", "The remaining notes are on the crystal's structure and ground state.", "At its size, the gap in r²SCAN+rVV10 is typically 20 to 40% too narrow, by our tests, and can be under half the real one."]}, "run_times": {"this_property": ["r²SCAN single point, 2 runs (8 atoms): 8 s (45 k-points) and 12 s (189 k-points) on 4 vCPUs (Intel Xeon).", "r²SCAN single point with band energies (8 atoms, 120 k-points, bands at 152 k-points): 7 s on 16 vCPUs (Intel Xeon).", "r²SCAN single point with band energies, 2 runs (8 atoms, 120 k-points): 13 s (bands at 27 k-points) and 13 s (bands at 15 k-points) on 4 vCPUs (Intel Xeon).", "r²SCAN+SOC single point with band energies (8 atoms, 64 k-points, with a search for the band edges over many further k-points): 11 s on 16 vCPUs (Intel Xeon).", "Together these used 7.9 vCPU-minutes."]}}